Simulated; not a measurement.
{"formula": "BeF2", "space_group": "P3_121", "property": "dielectric response", "method": {"name": "r²SCAN perturbation theory, at 0 K", "program": "dft", "known_error": "In our tests against measurements, in r²SCAN, electronic permittivities of main-group and closed-shell compounds were typically 4% too high (65 crystals), and static ones under 20 were 4% off (85, mostly measured at room temperature)."}, "notes": ["The indices and the reflectance, at normal incidence, hold well below the gap and above the vibrations, and the polarisability is by Clausius and Mossotti's relation. A single permittivity is a mean over directions, and the single index and the reflectance follow from the mean electronic permittivity. The principal indices are listed lowest first, and the birefringence is their spread.", "Tensors have x along a and y in the plane of a and b, and a Born tensor is that of the atom at its site's listed position, with a row for each direction of the field.", "The listed frequencies are harmonic, at Γ and transverse, with each degenerate set given once. Stability away from Γ wasn't calculated.", "The static permittivity is for a cell that keeps its shape, so it leaves out any part from a piezoelectric strain.", "The remaining notes are on the crystal's structure and ground state.", "The gap of a halide in r²SCAN is typically 25 to 35% too narrow, by our tests."], "structure": {"cell": {"a": 4.68, "c": 5.139}, "sites": [["Be", "3a", 0.4631, 0, "1/3"], ["F", "6c", 0.1339, 0.7213, 0.4441]], "relaxed_in": "r²SCAN", "starting_structure": "a measured one from the Crystallography Open Database"}, "values": {"static_permittivity": 3.44, "electronic_permittivity": 1.8, "ionic_permittivity": 1.64, "refractive_index": 1.34, "principal_refractive_indices": [1.342, 1.342, 1.344], "birefringence": 0.003, "reflectance_below_the_gap": 0.021, "electronic_polarisability_Å3_per_formula_unit": 1.64, "static_permittivity_tensor": [[3.4, 0, 0], [0, 3.4, 0], [0, 0, 3.51]], "electronic_permittivity_tensor": [[1.8, 0, 0], [0, 1.8, 0], [0, 0, 1.81]], "born_charges_e": [{"site": "Be", "mean": 1.86, "tensor": [[1.75, 0, 0], [0, 1.94, 0.07], [0, -0.07, 1.88]]}, {"site": "F", "mean": -0.93, "tensor": [[-0.76, -0.23, 0.13], [-0.22, -1.09, 0.35], [0.11, 0.36, -0.94]]}], "infrared_active_frequencies_cm-1": [97, 196, 268, 308, 388, 427, 600, 764, 765, 820, 826, 878], "permittivity_that_each_adds": [0.0, 0.01, 0.06, 0.01, 0.29, 0.12, 0.0, 0.7, 0.39, 0.01, 0.0, 0.03], "other_optical_frequencies_cm-1": [180, 311, 370, 767], "highest_polar_longitudinal_frequency_cm-1": 995}, "measured": ["Measured on BeF2 (amorphous, glass): refractive index 1.27 (at 589 nm).", "Measured on BeF2 (amorphous): refractive index 1.275 (visible light, printed wavelength doubtful).", "Measured on BeF2 (phase not stated): refractive index 1.328 (at 589 nm)."], "ground_state": {"method": "r²SCAN", "program": "dft", "energy_above_hull_meV_per_atom": 0, "magnetic_order": "none"}, "notes_on_the_results": {"notes": ["Of the 1.64 that the ions add to the mean permittivity, 0.70 comes from the vibration at 764 cm⁻¹ (kinetic energy 61% Be and 39% F), 0.39 from that at 765 cm⁻¹ (64% Be and 36% F) and 0.29 from that at 388 cm⁻¹ (80% F and 20% Be). The polar vibrations' mean frequency, weighted by what each adds and taken over inverse squares, is 578 cm⁻¹. That leaves out those under 308 cm⁻¹, which together add only 0.07.", "The lowest optical vibration's kinetic energy is 98% F, and the highest one's 73% Be and 27% F."]}, "run_times": {"this_property": ["r²SCAN DFPT Γ-point phonons, permittivity and Born charges with their ground state (9 atoms, 5×5×5 k-mesh, further k-points of its own for the field's response): 12 s on 16 vCPUs (AMD EPYC)."]}}